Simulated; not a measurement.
{"compound": "Al2(dmae)2Cl4", "formula": "C8H20Al2Cl4N2O2", "g_per_mol": 372.0, "ligands_with_charges_guessed_from_their_bond_lengths": {"dmae": "CN(C)CC[O-], bound by 1 N and 1 O to 2 metal atoms in the start", "Cl": "[Cl-], bound by 1 Cl in the start"}, "crystal": "This packing is hypothetical. The start is the measured structure of Ga2(dmae)2Cl4 (at 150 K, Caroline E. Knapp et al., 2011, doi:10.1021/ic201167r; COD 4326362), with its Ga replaced by Al. A real crystal of the compound, if there is one, may pack or join in another way, which would probably make it less volatile. As it's used here, it's in P2_1/c and is made of molecules, with 2 C8H20Al2Cl4N2O2 in a primitive cell.", "method": "Plane-wave PAW DFT in VASP 6.6.1, at 520 eV, without spin–orbit coupling. rev-vdW-DF2 relaxed the crystal, with its cell and in its starting symmetry unless a mode at Γ proved clearly unstable, and the free molecule. r²SCAN-D4, r²SCAN+rVV10 and, in all but the dearest crystals, PBE0-D4 are single points on those structures. The compound is taken to stay this crystal and to evaporate whole: melting, other crystal forms, the loss of a ligand and decomposition weren't calculated, so a value doesn't show that it can be sublimed. Each molecule is in a cube that keeps it over 9 Å from its images, with a dipole correction. The crystal's k-mesh is 3×2×2 for its energies, in a primitive cell of 6.9×10.2×11.8 Å. PBE0's exact exchange is cut off at 7 Å in both phases. No other size of molecule was tried in the vapour. Every method shares rev-vdW-DF2's harmonic vibrations. The crystal has no thermal expansion or disorder, which overstates the entropy of sublimation and the pressure. The gas is ideal, with one conformer and any mirror image. Above its melting point the real pressure is the liquid's, which is lower. The vibrations come from finite differences, of 0.015 Å in the gas and 0.015 Å in the crystal, in a cell of 152 atoms at one k-point, with Phonopy and no dipole–dipole correction. Imaginary modes count as real, and none as under 8 cm⁻¹. By our own approximation, each group that can turn has a weak further spring, so that its entropy tends to a free rotor's and doesn't grow without limit.", "known_errors": ["In a check against measurements, rev-vdW-DF2 met our marks for enthalpies and temperatures, but missed our mark for changes between like compounds. They're mostly halides, carbonyls, cyclopentadienyls and β-diketonates, with no amide or alkoxide. Some vibrations, single points and gases' shapes were redone after its first scores.", "On 69 measured crystals the enthalpy's mean error was 13% in rev-vdW-DF2, 13% in r²SCAN-D4, 19% in r²SCAN+rVV10 and 11% in PBE0-D4, with biases of +8%, +3%, +17% and +3%. Part of that is the measurements', as two of one compound differ by 13% on average, in the 39 that have several. In rev-vdW-DF2 the change between 92 like pairs was off by 14 kJ/mol (81% of its mean size), with the right sign in 40 of the 53 changes of 10 kJ/mol or more.", "On 29, the kelvins at which a measured pressure is reached were off by 8%, 12%, 8% and 12%, in that order of methods, and the pressures by a mean 1.0, 1.6, 1.0 and 1.7 powers of ten. For the 16 metal-organics, hypothetical packings included, log10 of the calculated pressure over the measured one averaged +1.2, +1.9, +0.1 and +2.4, and 9 M(acac)3's entropies of sublimation were 12 to 20% too high, which r²SCAN+rVV10's high enthalpies offset.", "Hypothetical packings were off by 24% in 25 enthalpies and 15% in 6 temperatures, in rev-vdW-DF2. The worst temperature, ZrBr4's, was off by -44%.", "A second DFT program, our DFT code, repeated 44 early crystals' static energies on the same structures. It differed by a mean 1.5% in r²SCAN+rVV10, but was always lower in rev-vdW-DF2: by 4 to 7% for compounds with carbon, and by up to 18% for halides.", "In small crystals, 680 eV (six tested) or finer grids (five) moved the static energies by 0.6% at most. Another 3 Å on the least vacuum and the mesh's least repeat (eleven) moved them by up to 0.3%, or 2% in SbI3. A larger cell for the vibrations moved six crystals' entropies by up to 1.6%, and their lowest optical modes by up to 7%, but in 39 whose first cell had forces of over 0.04 eV/Å it moved the entropy by up to 6%, and in 17 of those a low mode by 10 to 58%. ", "For a random 30 early molecules of over 35 atoms, a longer search of the gas's shapes, from another seed, gained at most 0.6 kJ/mol (0.3% of the static energy). "], "spin": {"net_unpaired_electrons": "0", "about": "No other spin of the crystal's own molecule was calculated. The monomer's spin was chosen separately."}, "sublimation": [{"change": "Al2(dmae)2Cl4, crystal → Al2(dmae)2Cl4, gas", "static_energy_kJ_per_mol": {"rev-vdW-DF2": 151.0, "r²SCAN-D4": 136.6, "r²SCAN+rVV10": 151.8, "PBE0-D4": 137.1, "range": "15.2 kJ/mol, 11% of their mean size"}, "enthalpy_at_298_K_kJ_per_mol": {"rev-vdW-DF2": 146.2, "r²SCAN-D4": 131.8, "r²SCAN+rVV10": 147.0, "PBE0-D4": 132.3, "range": "15.2 kJ/mol, 11% of their mean size"}, "entropy_at_298_K_and_1_bar_J_per_mol_K": 210, "zero_point_change_kJ_per_mol": -2.1}, {"change": "1/2 Al2(dmae)2Cl4, crystal → AlC4Cl2H10NO (the monomer), gas", "static_energy_kJ_per_mol": {"rev-vdW-DF2": 171.9, "r²SCAN-D4": 170.6, "r²SCAN+rVV10": 180.5, "PBE0-D4": 169.4, "range": "11.1 kJ/mol, 6% of their mean size"}, "enthalpy_at_298_K_kJ_per_mol": {"rev-vdW-DF2": 165.3, "r²SCAN-D4": 163.9, "r²SCAN+rVV10": 173.8, "PBE0-D4": 162.7, "range": "11.1 kJ/mol, 7% of their mean size"}, "entropy_at_298_K_and_1_bar_J_per_mol_K": 209, "zero_point_change_kJ_per_mol": -5.5}], "vapour_pressure_over_the_crystal": {"°C": [25, 225, 275, 325], "log10_Pa": {"r²SCAN-D4": [-7.1, 2.1, 3.3, 4.3], "r²SCAN+rVV10": [-9.8, 0.5, 3.0], "PBE0-D4": [-7.2, 2.0, 3.3, 4.3]}, "K_at_which_it_is_133_Pa_(1_Torr)": {"rev-vdW-DF2": 556, "r²SCAN-D4": 500, "r²SCAN+rVV10": 559, "PBE0-D4": 502, "range": "59 K, 11% of their mean size"}, "share_of_the_molecules_there": {"Al2(dmae)2Cl4": {"rev-vdW-DF2": 0.99, "r²SCAN-D4": 1.0, "r²SCAN+rVV10": 1.0, "PBE0-D4": 1.0}, "AlC4Cl2H10NO (the monomer)": {"rev-vdW-DF2": 0.013, "r²SCAN-D4": 0.00037, "r²SCAN+rVV10": 0.0026, "PBE0-D4": 0.00056}}}, "parts_of_the_first_static_energy_kJ_per_mol": {"parting_the_rigid_molecules_in_rev-vdW-DF2": 158.2, "their_relaxing_in_the_gas_in_rev-vdW-DF2": -7.1, "the_D4_term_of_r²SCAN-D4": 67.6, "the_D4_term_of_PBE0-D4": 110.8}, "in_rev-vdW-DF2": {"mean_bonds_Å": {"relaxed_crystal": {"Al–Cl": 2.193, "Al–O": 1.864, "Al–N": 2.077}, "gas": {"Al–Cl": 2.168, "Al–O": 1.869, "Al–N": 2.131}}, "crystal": {"density_g_per_cm3": 1.501, "short_contacts_between_molecules_Å": {"H···H": 2.04, "Cl···H": 2.72, "C···H": 2.95}, "lowest_optical_modes_at_Γ_cm-1": "22 23 25 30 36 39 43 45 58 61 63 68", "space_group": "P2_1/c", "hall_symbol": "-P 2ybc", "cell_Å_and_degrees": [6.882, 10.19, 13.228, 90.0, 117.491, 90.0], "fractional_sites": "Cl 0.6010 0.9102 0.2875; Cl 0.1063 0.7267 0.4119; Al 0.9065 0.8745 0.4426; O 0.9262 0.9820 0.5602; N 0.7999 0.7414 0.5252; C 0.8319 0.9426 0.6320; C 0.9897 0.6752 0.6203; C 0.6498 0.6391 0.4496; C 0.6846 0.8260 0.5732; H 0.9636 0.9165 0.7170; H 0.7360 0.0237 0.6419; H 0.0637 0.6064 0.5843; H 0.1143 0.7474 0.6728; H 0.9320 0.6223 0.6740; H 0.5022 0.6852 0.3830; H 0.7338 0.5841 0.4098; H 0.6039 0.5715 0.5001; H 0.5308 0.8589 0.5010; H 0.6439 0.7694 0.6321"}, "gas": {"Al2(dmae)2Cl4": {"search": "The learned potential OrbMol-v2 relaxed 16 shaken starts, with any groups turned, and no other isomer tried. DFT relaxed the shape that it has in the crystal's start, and the potential's lowest. They ended within 0.3 kJ/mol.", "ligand_atoms_at_bonding_distance": "Al has 2 Cl and 1 N and 2 O (×2)", "dipole_D": 0.0, "symmetry_within_0.3_Å": {"symmetry_number": 1}, "lowest_modes_cm-1": "16 33 52 88 91 99 114 129 134 145 163 176", "structure_Å": "Cl 2.476 1.064 -1.360; Cl 2.429 -1.927 0.721; Cl -2.476 -1.064 1.360; Cl -2.429 1.927 -0.721; Al 1.294 -0.525 -0.488; Al -1.294 0.525 0.488; O -0.497 -0.393 -0.952; O 0.497 0.393 0.952; N 1.252 -1.814 -2.184; N -1.252 1.814 2.184; C -0.974 -0.802 -2.230; C 0.974 0.802 2.230; C 0.754 -3.161 -1.803; C 2.553 -1.957 -2.876; C -0.754 3.161 1.803; C -2.553 1.957 2.876; C 0.263 -1.131 -3.062; C -0.263 1.131 3.062; H -1.642 -1.672 -2.110; H -1.551 0.014 -2.692; H 1.642 1.672 2.110; H 1.551 -0.014 2.692; H 1.520 -3.666 -1.205; H -0.156 -3.074 -1.194; H 0.535 -3.751 -2.710; H 2.909 -0.968 -3.187; H 3.278 -2.393 -2.177; H 2.448 -2.615 -3.757; H -1.520 3.666 1.205; H 0.156 3.074 1.194; H -0.535 3.751 2.710; H -2.909 0.968 3.187; H -3.278 2.393 2.177; H -2.448 2.615 3.757; H 0.735 -0.202 -3.416; H 0.011 -1.761 -3.935; H -0.735 0.202 3.416; H -0.011 1.761 3.935"}, "AlC4Cl2H10NO (the monomer)": {"search": "The learned potential OrbMol-v2 relaxed 24 shaken starts, with its groups turned and its ligands swung about the metal. DFT relaxed the shape that it has in the crystal's start, and the potential's lowest. They ended within 0.3 kJ/mol.", "net_unpaired_electrons": 0, "ligand_atoms_at_bonding_distance": "Al has 2 Cl and 1 N and 1 O", "dipole_D": 6.88, "symmetry_within_0.3_Å": {"symmetry_number": 1, "is_chiral": true}, "lowest_modes_cm-1": "55 96 129 147 179 216 227 245 280 287 304 380", "structure_Å": "Cl -1.657 -0.165 1.638; Cl 1.897 -0.265 1.444; Al 0.056 -0.461 0.407; O -0.067 -1.678 -0.832; N -0.033 0.985 -1.016; C -0.397 -1.192 -2.116; C 1.318 1.240 -1.583; C -0.653 2.271 -0.615; C -0.892 0.260 -2.010; H 0.480 -1.256 -2.790; H -1.198 -1.803 -2.571; H 1.934 1.746 -0.830; H 1.800 0.289 -1.843; H 1.232 1.870 -2.484; H -1.644 2.078 -0.187; H -0.024 2.750 0.147; H -0.742 2.940 -1.487; H -1.917 0.273 -1.606; H -0.883 0.788 -2.980"}}}, "run_times": ["r²SCAN single point on a molecule, to choose its spin, in VASP, 2 runs (19 to 38 atoms): 41 to 67 s each on 16 vCPUs (AMD EPYC).", "rev-vdW-DF2 relaxation of a crystal and its cell in VASP (76 atoms): 559 s on 16 vCPUs (AMD EPYC).", "rev-vdW-DF2 force constants of a crystal by finite differences in VASP, 2 runs (152 atoms): 4,327 to 5,314 s each on 16 vCPUs (AMD EPYC, Intel Xeon).", "phonons and free energies from the force constants, in Phonopy (76 atoms): 4 s on 4 vCPUs (AMD EPYC).", "single points on a crystal, up to r²SCAN+rVV10, in VASP (76 atoms): 280 s on 16 vCPUs (AMD EPYC).", "single points on a crystal, up to PBE0, in VASP (76 atoms): 2,572 s on 16 vCPUs (AMD EPYC).", "rev-vdW-DF2 single point on a molecule in its crystal's shape, in VASP (38 atoms): 110 s on 16 vCPUs (AMD EPYC).", "a search of a molecule's shapes, with the learned potential OrbMol-v2, 2 runs (19 to 38 atoms): 25 to 35 s each on 8 vCPUs (Intel Xeon).", "rev-vdW-DF2 relaxation of a molecule in VASP, 4 runs (19 to 38 atoms): 208 to 1,161 s each on 16 vCPUs (AMD EPYC, Intel Xeon).", "rev-vdW-DF2 force constants of a molecule by finite differences in VASP, 5 runs (19 to 38 atoms): 1,413 to 2,687 s each on 16 vCPUs (AMD EPYC).", "single points on a molecule, up to r²SCAN+rVV10, in VASP, 2 runs (19 to 38 atoms): 204 to 409 s each on 16 vCPUs (AMD EPYC).", "single points on a molecule, up to PBE0, in VASP, 2 runs (19 to 38 atoms): 104 to 655 s each on 16 vCPUs (AMD EPYC)."]}